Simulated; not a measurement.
{"formula": "K3Mg2H7", "space_group": "I4/mmm", "property": "refractive index and optical absorption", "method": {"name": "r²SCAN by independent particles, moved to HSE06's gap, without excitons, local fields, phonons or spin–orbit coupling", "program": "dft", "known_error": "In our tests on 54 crystals with direct gaps over 1.2 eV, it missed the refractive index measured below the gap by 3% on average, while Abbe numbers were about a quarter too high, and absorption near the edge was often only half the measured."}, "notes": ["Coordinates of k are in the reciprocal axes of the conventional cell.", "The remaining notes are on the crystal's structure and ground state.", "The gap in r²SCAN is typically 20 to 30% too narrow, by our tests."], "structure": {"cell": {"a": 4.003, "c": 21.491}, "sites": [["K", "2a", 0, 0, 0], ["K", "4e", 0, 0, 0.1833], ["Mg", "4e", 0, 0, 0.4068], ["H", "2b", 0, 0, 0.5], ["H", "4e", 0, 0, 0.314], ["H", "8g", 0, 0.5, 0.0927]], "relaxed_in": "r²SCAN", "starting_structure": "a calculated one, made by putting other elements into a structure from the Materials Project or the Crystallography Open Database and relaxing it with the learned potential PET-OMat"}, "values": {"refractive_index_at_long_wavelengths": 1.73, "electronic_permittivity": 2.98, "refractive_index_at_589_nm": 1.77, "birefringence_at_long_wavelengths": 0.002, "birefringence_at_589_nm": 0.001, "abbe_number": 24, "onset_of_direct_absorption_at_1_per_μm_eV": 4.87, "onset_above_band_gap_eV": 0.35, "onset_of_direct_absorption_at_10_per_μm_eV": 5.4, "direct_absorption_at_589_nm_per_μm": 0, "efficiency_of_an_ideal_solar_cell_0.5_μm_thick_by_direct_absorption_percent": 0.0}, "ground_state": {"method": "r²SCAN", "program": "dft", "energy_above_hull_meV_per_atom": 0, "magnetic_order": "none"}, "notes_on_the_results": {"notes": ["Every transition is moved up by 0.51 eV, which makes the least direct gap 4.86 eV, as in HSE06. The band gap in HSE06 is 4.52 eV, and without phonons nothing is absorbed between the two.", "The transition across r²SCAN's least direct gap, at the zone-boundary point k = (0.5, 0, 0.5), is weak: its Kane energy 2|p|²/m is 0.62 eV, as a mean over polarisations (0.17 across c and 1.5 along c). The first transition at that point whose mean Kane energy is 1 eV or more lies 1.04 eV higher.", "Some polarisation reaches 1 per μm at 4.86 eV, and at 5.09 eV all of them do, a spread of 0.23 eV. By axis, it is first reached at 5.09 eV across c and 4.86 eV along c.", "Up to 12 eV, the mean ε₂, smoothed by 0.1 eV, has a peak of 6.5 at 7.0 eV.", "The onsets share the error of HSE06's gap. In our tests on crystals other than halides to which it gave 4 to 6 eV, HSE06 missed 14 measured band gaps by 0.4 eV on average, nearly always too narrow, and 28 edges of absorption by as much, either way."]}, "run_times": {"this_property": ["HSE06 single point with band energies (12 atoms, 49 k-points, bands at 7 k-points): 10 s on 16 vCPUs (AMD EPYC).", "r²SCAN single point with independent-particle optics (12 atoms, 100 k-points, 50-point k-mesh for the optics, 65 bands, k·p interpolation between the k-points): 23 s on 4 vCPUs (AMD EPYC).", "r²SCAN single point with independent-particle optics (12 atoms, 100 k-points, 1 k-point for the optics, 22 empty bands): 5 s on 4 vCPUs (Intel Xeon).", "Together these used 4.5 vCPU-minutes."]}}